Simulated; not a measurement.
{"formula": "BaSr2CaNi", "space_group": "P4/mmm", "property": "relaxed structure and formation energy", "method": {"name": "r²SCAN", "program": "dft", "known_error": "On magnetic metals in our tests, it missed measured formation enthalpies by 0.08 eV per atom and volumes by 2% on average. Its competing phases and elements may have used any of our builds. Put on one zero, their energies agreed within 0.13 meV per atom in nine of ten, but about one magnetic run in fifty ended in another state."}, "notes": ["A learned potential took the relaxation's first steps, and DFT finished it. No distortion of lower symmetry was looked for, except any that an order of spins or orbitals brings, so the crystal may be unstable against one.", "The hull is built from a list of measured and predicted phases of these elements, in the same method. Most of those were relaxed by a learned potential and then loosely by DFT, which in a few left the potential's cell as it was.", "In our tests the cohesive energies of 22 transition metals missed by 0.4 eV per atom on average, and a compound carries its elements' errors in proportion.", "The states at the Fermi level are averaged over about 0.1 eV.", "Our list of phases has no other structure of this formula, so none was compared.", "r²SCAN can give a metal moments that are too large, or that the real one lacks, and can choose the wrong order."], "values": {"formation_energy_eV_per_atom": 0.04, "energy_above_hull_meV_per_atom": 93, "cohesive_energy_eV_per_atom": 2.43, "band_gap_eV": 0.0, "states_at_fermi_level_per_eV_per_atom": 0.68, "unenhanced_sommerfeld_coefficient_mJ_per_K2_per_mol_of_atoms": 1.6, "density_g_per_cm3": 3.21, "volume_Å3_per_atom": 42.51, "magnetic_order": "ferromagnetic", "kind_of_order_is_decided_in_this_method": true, "net_moment_μB_per_formula_unit": 0.46, "dimensions_of_bonding": 3, "is_polar": false, "nearest_neighbours_Å": {"Ca–Ni": 2.92, "Sr–Ni": 3.02, "Ba–Sr": 4.2}, "neighbours": {"Ba": "8 Sr at 4.20 Å and 4 Ca at 4.27 Å [cuboctahedron]", "Sr": "2 Ni at 3.02 Å (180° apart), 4 Ba at 4.20 Å and 4 Ca at 4.20 Å", "Ca": "2 Ni at 2.92 Å (180° apart), 8 Sr at 4.20 Å and 4 Ba at 4.27 Å", "Ni": "2 Ca at 2.92 Å and 4 Sr at 3.02 Å"}, "lowest_mixture_of_other_formulas": [{"formula": "CaNi", "space_group": "R-3m", "share_of_atoms": 0.4, "formation_energy_eV_per_atom": -0.114, "structure_is_from": "Alexandria"}, {"formula": "BaSr17", "space_group": "C2/m", "share_of_atoms": 0.395, "formation_energy_eV_per_atom": -0.006, "structure_is_by_analogy": true}, {"formula": "Ba13Sr2", "space_group": "P-1", "share_of_atoms": 0.205, "formation_energy_eV_per_atom": -0.022, "structure_is_from": "Alexandria"}], "energy_above_that_mixture_meV_per_atom": 93}, "structure": {"cell": {"a": 6.035, "c": 5.836}, "sites": [["Ba", "1a", 0, 0, 0], ["Sr", "2e", 0, 0.5, 0.5], ["Ca", "1c", 0.5, 0.5, 0], ["Ni", "1d", 0.5, 0.5, 0.5]], "relaxed_in": "r²SCAN", "before_relaxation": {"source": "a calculated one from the Alexandria database", "space_group": "P4/mmm", "cell": {"a": 6.019, "c": 5.803}, "sites": [["Ba", "1a", 0, 0, 0], ["Sr", "2e", 0, 0.5, 0.5], ["Ca", "1c", 0.5, 0.5, 0], ["Ni", "1d", 0.5, 0.5, 0.5]]}}, "notes_on_the_results": {"notes": ["The formation energy is relative to bcc Ba, fcc Sr (ferromagnetic in r²SCAN, unlike the real metal; the moments lower that metal by about 8 meV per Sr atom), fcc Ca and ferromagnetic fcc Ni."]}, "run_times": {"relaxation_and_ground_state": ["The learned potential PET-OMat, first guess at the structure, which DFT may not use (5 atoms): 8 s on 4 vCPUs (Intel Xeon).", "r²SCAN single point, 11 runs: from 8 s (5 atoms, 150 k-points, light settings) to 37 s (10 atoms, 72 k-points, spin-polarised, light settings) on 4 vCPUs (Intel Xeon), summing to 4.0 min.", "r²SCAN single point (20 atoms, 40 k-points, spin-polarised, light settings): 18 s on 16 vCPUs (AMD EPYC).", "r²SCAN relaxation, 2 runs (5 atoms, spin-polarised, 5 steps): 14 s (384 k-points) and 22 s (200 k-points) on 16 vCPUs.", "r²SCAN relaxation, 2 runs (5 atoms): 18 s (384 k-points, 4 steps) and 25 s (180 k-points, 5 steps) on 4 vCPUs (Intel Xeon).", "r²SCAN single point with band energies (5 atoms, 384 k-points, bands at 123 k-points, spin-polarised): 10 s on 16 vCPUs (AMD EPYC).", "Together these used 36 vCPU-minutes."]}}